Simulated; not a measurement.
{"formula": "BaPtZn2", "space_group": "R3m", "property": "orbital make-up of the electronic states", "method": {"name": "r²SCAN, with Löwdin's projections of the states", "program": "our DFT code", "known_error": "In our tests on 61 crystals, our DFT code and VASP agreed within 0.05 eV on a centre and 1 point on a share nine times in ten, but another choice of orbitals often changes a share by 10 to 60% of itself, and typically moves a centre by 0.1 eV, or by 0.3 for an early metal's d and 0.7 for a metal's p."}, "notes": ["Our DFT code projects the states on free atoms' orbitals, made orthogonal by Löwdin's method, and our own script averages over energy, so counts and shares are approximate.", "A shell's centre is the mean energy of the middle 80% of its filled states, over all its element's atoms, and its marks are the means around their 10% and 90% points. Its count includes its share of the bonds, so a formally empty shell has one too.", "In our tests against measurement (in arXiv:1505.05245 and arXiv:2007.11150), r²SCAN put the d states of Zn and Cd 1.6 to 3.2 eV too high.", "Energies are from the Fermi level, and states are counted down to −12 eV, or −17 for Ba 5p and Zn 3d. A shell may have gaps between its marks, so its centre is a mean and needn't be a level. Weight in a distant band can pull a mark far out, and the centre too.", "Densities of states are of both spins, and are converged to about 5%, except beside narrow peaks and in dips. Those at the Fermi level are averaged over about 0.1 eV, so beside a steep edge they take in its tail.", "The empty d shell of Ba is projected on for the shares, and not for the counts.", "The d shell of Ba is wide enough to take in part of the neighbours' states, so its weight at the Fermi level can be too high.", "These states are calculated without spin–orbit coupling, which would split Ba 5p and Pt 5d."], "caution": "Some of these results are doubtful; see the notes after them.", "structure": {"cell": {"a": 4.442, "c": 16.984}, "sites": [["Ba", "3a", 0, 0, 0], ["Pt", "3a", 0, 0, 0.1896], ["Zn", "3a", 0, 0, 0.516], ["Zn", "3a", 0, 0, 0.8133]], "relaxed_in": "r²SCAN", "starting_structure": "a calculated one from the Alexandria database"}, "values": {"filled_shells": {"Ba 5p": {"electrons_per_atom": 6.0, "centre_eV": -14.15, "lower_mark_eV": -14.3, "upper_mark_eV": -14.0}, "Pt 5d": {"electrons_per_atom": 9.4, "centre_eV": -3.23, "lower_mark_eV": -5.0, "upper_mark_eV": -2.3}, "Zn 3d": {"electrons_per_atom": 10.0, "centre_eV": -7.5, "lower_mark_eV": -8.0, "upper_mark_eV": -7.0}}, "states_at_the_fermi_level_per_eV_per_atom": 0.56, "mean_states_per_eV_per_atom_in_ranges_from_the_fermi_level": {"−1.5 to 0 eV": 0.38, "−0.3 to 0 eV": 0.44, "0 to 0.3 eV": 0.57, "0 to 1.5 eV": 0.63}, "shares_at_the_fermi_level_percent": {"Ba 5d": 34, "Pt 5d": 9, "Zn 3d": 1, "the rest": 57}, "states_at_the_fermi_level_per_eV_per_atom_of_its_element": {"Ba 5d": 0.77, "Pt 5d": 0.2, "Zn 3d": 0.01}}, "ground_state": {"method": "r²SCAN", "program": "our DFT code", "energy_above_hull_meV_per_atom": 2, "magnetic_order": "none"}, "notes_on_the_results": {"notes": ["Within 1.5 eV of the Fermi level the density of states, per eV and atom and averaged over about 0.1 eV, is highest (0.83) at the upper end of that range. Within 1.5 eV of the Fermi level it is lowest (0.28) at −0.40 eV.", "The rest of the states lies in shells that aren't named, such as most elements' outer s, or in no orbital, as between the atoms. At the Fermi level it is so large that the named shells are a poor description. Most metals' empty p shells aren't projected on, so their neighbours' counts and shares take in part of that weight."]}, "run_times": {"this_property": ["Our DFT code, r²SCAN single point with density of states, 2 runs (4 atoms, 10×10×10 k-mesh, 18×18×18 k-mesh for the density of states): 23 to 24 s each on 16 vCPUs (AMD EPYC).", "Of these, the runs added for the analysis of the shells (methods run: r²SCAN) used 6.4 vCPU-minutes.", "Of these, the runs added for the analysis of the Fermi level (methods run: r²SCAN) used 6.1 vCPU-minutes.", "A calculation may also rest on runs that weren't added for it."]}}